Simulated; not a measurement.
{"formula": "Ba2In6Ge3", "space_group": "P-62m", "property": "electric field gradients and quadrupole couplings", "method": {"name": "r²SCAN", "program": "dft", "known_error": "In our tests on 74 crystals, 83 quadrupole couplings of various elements lay typically 10% from the measured ones, and within 25% four times in five, though small ones can be far off."}, "notes": ["The gradients are for atoms at rest. Vzz is the tensor's principal value of largest size. A coupling is the size of eQVzz/h, for the isotope's tabulated quadrupole moment Q (Stone, IAEA, INDC(NDS)-0833, 2021). A site's number counts its element's sites in the structure's order.", "Spin–orbit coupling is left out, which can move the gradients at and beside In. In our tests it moved some heavy elements' by next to nothing, and Bi's in Bi₂Se₃ by over half."], "caution": "Some of these results are doubtful; see the notes after them.", "structure": {"cell": {"a": 8.976, "c": 4.471}, "sites": [["Ba", "2c", "1/3", "2/3", 0], ["In", "3f", 0.1944, 0, 0], ["In", "3g", 0.6994, 0, 0.5], ["Ge", "3g", 0.3843, 0, 0.5]], "relaxed_in": "r²SCAN", "starting_structure": "a calculated one from the Alexandria database"}, "values": {"sites": {"Ba": {"Vzz_1e21_V_per_m2": -2.8, "asymmetry": 0.0, "isotope": "137Ba", "quadrupole_coupling_size_MHz": 16.0, "highest_NQR_line_MHz": 8.0}, "In1": {"Vzz_1e21_V_per_m2": 4.99, "asymmetry": 0.12, "Vzz_axis": "at right angles to c", "isotope": "115In", "quadrupole_coupling_size_MHz": 93.2, "highest_NQR_line_MHz": 15.5}, "In2": {"Vzz_1e21_V_per_m2": -1.37, "asymmetry": 0.52, "Vzz_axis": "at right angles to c (towards a neighbouring Ge)", "isotope": "115In", "quadrupole_coupling_size_MHz": 25.5, "highest_NQR_line_MHz": 4.16}, "Ge": {"Vzz_1e21_V_per_m2": 7.3, "asymmetry": 0.8, "isotope": "73Ge", "quadrupole_coupling_size_MHz": 34.6, "highest_NQR_line_MHz": 5.45}}}, "ground_state": {"method": "r²SCAN", "program": "dft", "energy_above_hull_meV_per_atom": 129, "magnetic_order": "none"}, "notes_on_the_results": {"notes": ["By Löwdin's projections, In1's p orbital along the axis of Vzz holds 0.63 electrons, and the two across it 0.64 each on average; In2's p orbital along the axis of Vzz holds 0.58 electrons, and the two across it 0.58 each on average. These counts move charge from anions to cations, so they compare only between sites with like neighbours, and to about 0.03 electron. In our tests an imbalance of under 0.2 electron followed the gradient poorly.", "At Ba and Ge, a coarser mesh of k-points may change the gradient by up to a quarter, or by 0.04 × 10²¹ V/m² where it is small.", "Where the asymmetry is near 1, Vzz's sign and axis say little."]}, "run_times": {"this_property": ["r²SCAN single point with electric field gradients (11 atoms, 686 k-points): 29 s on 16 vCPUs (Intel Xeon).", "r²SCAN single point with electric field gradients (11 atoms, 396 k-points): 60 s on 4 vCPUs (Intel Xeon).", "r²SCAN single point (11 atoms, 396 k-points): 88 s on 4 vCPUs (Intel Xeon).", "Together these used 18 vCPU-minutes."]}}